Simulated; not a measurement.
{"formula": "Gd3NbO7", "space_group": "Cmcm", "property": "surface energy and band edges", "of": {"face": "(0 1 1)", "termination": "O, with 2 O at 0.19 Å beneath it as cut"}, "method": {"name": "r²SCAN on a slab, with HSE06 for the band edges that are marked so", "program": "dft", "known_error": "Magnets with a gap are untested, and on ten faces of other crystals ionisation energies were on average 0.8 eV too low in r²SCAN and 0.4 eV off in HSE06, and up to 1.7 and 1.1 too low."}, "notes": ["The slab was started in the crystal's magnetic order, and no other was tried at the face.", "The moments are sizes, for each element's outermost atoms, however deep those lie. Each is within a sphere whose radius is about 0.4 of its atom's shortest bond, so a change in that bond at the face changes the value by that alone.", "The cut breaks 12.3 Gd–O (2.32 to 2.44 Å) and 2.1 Nb–O (2.01 Å) bonds per nm², for the two new faces together.", "The slab's atoms weren't shaken in DFT, so any distortion that orders the orbitals at the face may have been missed. In our tests with a U on six faces whose ions have a choice of orbitals, shaking lowered two surface energies, by 12 and 23%.", "The slab is bare and stoichiometric. A learned potential (PET-OMat, with Tb for Gd) chose its cut and starting positions, from which r²SCAN relaxed it, with its middle held. A reconstruction may have been missed.", "The remaining notes are on the crystal's structure and ground state.", "In a wide-gap oxide of Ti, V, Nb, Ta, Mo or W, the gap in r²SCAN is typically 0 to 15% below the measured edge of absorption, by our tests.", "r²SCAN can choose the wrong magnetic order, or give one to a crystal that really has none."], "caution": "Some of these results are doubtful; see the notes after them.", "structure": {"cell": {"a": 7.479, "b": 10.617, "c": 7.563}, "sites": [["Gd", "4a", 0, 0, 0], ["Gd", "8g", 0.2325, 0.2678, 0.25], ["Nb", "4b", 0, 0.5, 0], ["O", "4c", 0, 0.1365, 0.25], ["O", "4c", 0, 0.4361, 0.25], ["O", "4c", 0, 0.871, 0.25], ["O", "16h", 0.1952, 0.3765, 0.5315]], "relaxed_in": "r²SCAN", "starting_structure": "a calculated one from the Materials Project", "slab": {"atoms": 132, "thickness_A": 18.5, "surface_cell": {"a": 7.48, "b": 13.04, "gamma": 90.0}}}, "values": {"surface_energy_J_per_m2": 0.84, "ionisation_energy_eV": 6.25, "electron_affinity_eV": 3.03, "ionisation_energy_hse06_eV": 6.99, "electron_affinity_hse06_eV": 2.69, "gap_at_face_eV": 3.22, "tensile_surface_stress_averaged_over_directions_N_per_m": 2.0, "outer_atoms_move_out_from_slab_middle_A": {"O": 0.01}, "moment_within_spheres_of_topmost_atoms_μB": {"Gd": 6.83}, "their_moment_within_spheres_in_the_crystal_μB": {"Gd": 6.83}}, "ground_state": {"method": "r²SCAN", "program": "dft", "energy_above_hull_meV_per_atom": 0, "magnetic_order": "antiferromagnetic", "kind_of_order_is_decided_in_this_method": false}, "notes_on_the_results": {"notes": ["Relaxing moves O atoms by up to 1.5 Å, so the values are of a face that has rearranged, and may no longer end as it was cut.", "The remaining notes are on the crystal's structure and ground state.", "The magnetic order is undecided, since the lowest states are too close to rank with confidence.", "The gap depends on the order: in r²SCAN and on the same k-points, another state, with a net moment of 7.0 μB per formula unit, has a gap that is 0.19 eV narrower."]}, "run_times": {"this_property": ["The learned potential PET-OMat, first guess at the structure, which DFT may not use (22 atoms): 13 s on 4 vCPUs (AMD EPYC).", "The learned potential PET-OMat, screening and relaxations of candidate slabs, 4 runs: from 2.2 min (at most 200 atoms, 1 face) to 8.3 min (at most 96 atoms, 13 faces) on 16 vCPUs (Intel Xeon), summing to 17 min.", "r²SCAN relaxation in a fixed cell, 6 runs (spin-polarised, cell with vacuum): from 5.7 min (44 atoms, 9 k-points, 6 steps) to 3.8 h (132 atoms, 6 k-points, 9 steps) on 16 vCPUs (AMD EPYC), summing to 5.3 h.", "r²SCAN single point, 14 runs (spin-polarised): from 24 s (22 atoms, 48 k-points) to 79 min (132 atoms, 6 k-points, cell with vacuum) on 16 vCPUs, summing to 1.9 h.", "r²SCAN single point with band energies, 3 runs (spin-polarised, cell with vacuum): from 10 min (66 atoms, 16 k-points, bands at 20 k-points) to 1.9 h (132 atoms, 6 k-points, bands at 14 k-points) on 16 vCPUs (AMD EPYC), summing to 2.3 h.", "r²SCAN single point with band energies, 2 runs (22 atoms, bands at 1 k-point, spin-polarised): 1.8 min (3×3×3 k-mesh) and 1.9 min (36 k-points) on 4 vCPUs (AMD EPYC).", "HSE06 single point with band energies (22 atoms, 3×3×3 k-mesh, bands at 3 k-points, spin-polarised): 9.0 min on 16 vCPUs (AMD EPYC).", "HSE06 single point (88 atoms, 2 k-points, spin-polarised, cell with vacuum): 64 min on 32 vCPUs (AMD EPYC).", "HSE06 single point, 2 runs (44 atoms, 4 k-points, spin-polarised, cell with vacuum): 33 to 48 min each on 16 vCPUs.", "Together these used 215 vCPU-hours.", "These runs were for 3 cuts of its faces together."]}}